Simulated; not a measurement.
{"material": "amorphous Sb₂₄Se₇₆", "family": "infrared chalcogenide glasses", "design": {"base": "Se", "second": "Sb", "second_percent": 24, "third": null, "third_percent": 0, "fourth": null, "fourth_percent": 0}, "nominal_atomic_percent": {"Sb": 24.0, "Se": 76.0}, "method": "A learned potential (a NEP) made 4 melts of about 100 atoms at 1400 K. The DFT code then cooled them on r²SCAN+rVV10's own forces, from 1200 to 300 K at 14 K/ps under 0.3 GPa, at Γ, with large-core PAW datasets, a cutoff of 300 eV, a smearing of 0.15 eV, steps of 10 fs and a loose convergence of the electrons. It then relaxed the atoms and the volume at 0 K, with its usual datasets. The load was chosen to bring six trial glasses near their measured densities when a learned potential cooled them. So fast a quench leaves more disorder than a real glass has, and the composition may really crystallise or unmix. The DFT code calculated the cells in r²SCAN+rVV10 at Γ, without spin. A cell counts as relaxed if no force is over 0.15 eV/Å. A learned potential proposes how the ions follow a strain or a field, and directions in which it slides are pinned. That can leave one cell's modulus a fifth too high. The moduli are Voigt's averages, an upper bound. Neighbours are counted within 0.4 Å of the sum of their covalent radii but not across four-membered rings, and their means are over the atoms. The mean bond length averages each kind of bond's median. The formation energy is from the elements' crystals, in the same build and at the same cutoff but on their own k-meshes, with no correction. The electrons' responses are plain r²SCAN's. ε∞ and the Born charges are by perturbation theory, on a shifted 2×2×2 mesh. The spectrum is the DFT code's, of independent electrons on a 2×2×2 mesh, with the empty bands raised by HSE06's shift. Tauc's line is fitted where α is 100,000 to 400,000 per cm. The index is at 1550 nm, from that spectrum alone. The index leaves out the defects' absorption, below the Tauc gap or under 0.25 eV in r²SCAN. From that cut up to the foot of the range of Tauc's fit, or to 0.2 eV above the cut if that is higher, ε₂ is capped by a curve of Tauc's form, (1 − cut/E)², which is scaled to meet the spectrum there, so that ε₂ falls to zero with no step. That shape is a choice. The index's standard error holds the cut and the cap still. A nearly gapless cell's index can be a fifth from the others'. In plain r²SCAN the mean gap of the cells is 1.25 eV at Γ, but 1.09 eV on the spectrum's mesh, so a gap at Γ can overstate a cell's band gap.", "check_against_measurements": "None of these values has been checked against measurements.", "density_g_per_cm3": {"mean": 4.692, "standard_error": 0.042, "cells": 4}, "youngs_modulus_gpa": null, "refractive_index": {"mean": 2.871, "standard_error": 0.051, "cells": 4}, "static_dielectric_constant": {"mean": 14.204, "standard_error": 1.714, "cells": 4}, "tauc_gap_ev": {"mean": 1.504, "standard_error": 0.042, "cells": 4}, "mean_coordination": {"mean": 2.26, "standard_error": 0.02, "cells": 4}, "mean_bond_length_angstrom": {"mean": 2.529, "standard_error": 0.004, "cells": 4}, "formation_energy_ev_per_atom": {"mean": -0.066, "standard_error": 0.003, "cells": 4}, "reuss_lower_bound_on_youngs_modulus_gpa": null, "neighbours": {"Sb": {"Se": {"number": 3.042, "median_distance_angstrom": 2.62}}, "Se": {"Sb": {"number": 0.961, "median_distance_angstrom": 2.62}, "Se": {"number": 1.053, "median_distance_angstrom": 2.362}}}, "spectrum": {"note": "Near and below the gap it includes the defect states that so fast a quench leaves. There one cell's transition can dominate, and so coarse a mesh can exaggerate it.", "photon_energy_ev": [0.5, 1.0, 1.5, 2.0, 2.5, 3.0, 3.5, 4.0, 4.5], "epsilon_2": [0.0, 0.0, 0.094, 1.867, 5.659, 8.437, 10.402, 10.731, 10.291]}, "each_cells_hse06_gap_between_levels_at_gamma_ev": [1.683, 1.877, 1.781, 1.569], "hse06_shift_of_the_spectrum_ev": 0.489, "each_cells_refractive_index": [2.874, 2.806, 2.788, 3.011], "notes_on_the_results": {"why_null": "Values of youngs_modulus_gpa and reuss_lower_bound_on_youngs_modulus_gpa that aren't known to be sound are left out.", "remarks": ["HSE06's highest filled and lowest empty levels at Γ may be a defect's.", "HSE06's shift is how much further apart it puts the six levels on each side of the gap, on average, than r²SCAN does.", "Tauc's line is fitted to the cells' mean r²SCAN spectrum of independent electrons, raised by HSE06's shift, where α is 100,000 to 400,000 cm⁻¹.", "The cells that have a spectrum have a mean density of 4.692 g/cm³.", "The index depends on the place and the shape of its cut. With a linear ramp from 0.2 eV below the cut to 0.2 eV above it, in place of the cap, it would be 2.873."]}, "run_times": ["melt and quench on a learned NEP in LAMMPS, and an anneal on PET-MAD-S 1.6, of which only 4 hot melts are used here, 6 runs (100 atoms): 764 to 901 s each on 4 vCPUs (Intel Xeon).", "r²SCAN+rVV10 dynamics in the DFT code, for one of a quench's four stages, 16 runs (100 atoms): 167 to 248 s each on one H100.", "r²SCAN+rVV10 relaxation, 4 runs (100 atoms): 105 to 723 s each on 8 vCPUs (AMD EPYC, Intel Xeon).", "r²SCAN optical spectrum and HSE06 levels in the DFT code, 4 runs (100 atoms): 148 to 445 s each on 16 vCPUs (AMD EPYC, Intel Xeon).", "r²SCAN+rVV10 elastic constants in the DFT code, with the ions' moves proposed by the learned potential PET-MAD-S 1.6, 4 runs (100 atoms): 197 to 496 s each on 16 vCPUs (AMD EPYC, Intel Xeon).", "r²SCAN response to a field in the DFT code, 4 runs (100 atoms): 23 to 32 s each on one H100.", "r²SCAN+rVV10 force constants in the DFT code, along moves proposed by the learned potential PET-MAD-S 1.6, 4 runs (100 atoms): 242 to 369 s each on 16 vCPUs (Intel Xeon)."]}